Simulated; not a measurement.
{"formula": "SnSe2", "space_group": "I-42d", "property": "band gap", "method": {"name": "HSE06, without phonons or spin–orbit coupling, but for the values that name the coupling", "program": "dft", "known_error": "In our tests on 150 semiconductors to which it gave 1 to 4 eV, HSE06 missed the measured gap by 0.3 eV on average, and was up to about 1 eV too narrow in ionic ones."}, "notes": ["The change that spin–orbit coupling makes to the gap is from HSE06 made self-consistent with it.", "In our tests on 16 gaps under 4 eV, HSE06 with the coupling was 0.2 eV narrower than measured on average, and it can be 1 eV narrower in an ionic crystal."], "values": {"band_gap_eV": 2.0, "gap_type": "direct", "valence_top_at": "Γ", "conduction_bottom_at": "Γ", "least_direct_gap_eV": 2.0, "band_gap_with_spin_orbit_eV": 1.9, "least_direct_gap_with_spin_orbit_eV": 1.9}, "measured": ["Measured on SnSe2 (phase not stated): band gap 1.0 eV (indirect, bulk).", "Measured on SnSe2 (P-3m1): band gap 1.23 eV (piezoreflectance and absorption).", "Measured on SnSe2 (P-3m1): band gap 1.0 eV.", "Measured on SnSe2 (CdI2 type, P-3m1): smallest direct gap 1.97 eV (single crystal, 77 K, allowed direct transitions, optical absorption edge).", "Measured on SnSe2 (CdI2 type (C6), P-3m1): smallest direct gap 1.62 eV (direct transition, optical absorption)."], "structure": {"cell": {"a": 5.818, "c": 10.801}, "sites": [["Sn", "4a", 0, 0, 0], ["Se", "8d", 0.2739, 0.25, 0.125]], "relaxed_in": "r²SCAN+rVV10", "starting_structure": "a calculated one from the Alexandria database"}, "ground_state": {"method": "r²SCAN+rVV10", "program": "dft", "energy_above_hull_meV_per_atom": 67, "band_gap_eV": 1.49, "band_gap_with_spin_orbit_eV": 1.42, "magnetic_order": "none"}, "notes_on_the_results": {"notes": ["The remaining notes are on the crystal's structure and ground state.", "The crystal lies 67 meV per atom above another structure of this formula, a measured one (COD 1548807) in space group P-3m1."]}, "run_times": {"this_property": ["HSE06 single point with band energies (6 atoms, 75 k-points, bands at 3 k-points): 24 s on 16 vCPUs (AMD EPYC).", "HSE06 single point (6 atoms, 3×3×3 k-mesh): 8 s on 16 vCPUs (AMD EPYC).", "HSE06+SOC single point (6 atoms, 3×3×3 k-mesh): 38 s on 16 vCPUs (AMD EPYC).", "Together these used 19 vCPU-minutes."]}}